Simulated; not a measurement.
{"fragment": "SiHCl3", "formula": "SiHCl3", "covered_by": "PF3*, 5 in the cell, or 4.3 a nm²", "face": "CoSi(100)", "about": "Part of a network of reactions for the thermal atomic layer deposition of CoSi on itself. The slab was cut from the crystal at rev-vdW-DF2's lattice (a = 4.419 Å), and is 7.5 Å thick, with its lowest 50% of atoms held and Co and Si outermost. In rev-vdW-DF2 it had the lowest surface energy, by only 1 to 3%, of 29 endings of 6 low-index faces that aren't polar, each in its smallest cell, at chemical potentials midway between those of the film's equilibria with its two neighbouring solids. In rev-vdW-DF2's tests of this slab with Cl, CO and an adatom, a finer k-mesh than the energies' moved an energy of adsorption by up to 0.008 eV (0.5%), a wider cell (where the site was the same) by 0.005 eV (0.3%), and more held layers by 0.01 eV (0.7%), where the percentages are of those energies' mean size. The clean slab has no moment in rev-vdW-DF2, but r²SCAN+rVV10 has a magnetic state that is 20 meV an atom lower, which isn't used.", "method": "Plane-wave PAW DFT in our DFT code. rev-vdW-DF2 made the structures and vibrations, from starts that learned potentials proposed, and r²SCAN+rVV10, optB88-vdW and RPBE are single points on those structures. optB88-vdW is close kin to rev-vdW-DF2, so their agreement shows little. RPBE has no dispersion, so it binds large fragments too weakly, to the slab and to each other. A star marks what is adsorbed. Energies are electronic, with no zero-point energy unless they say so. PET-MAD ran with D3 dispersion. The slab is Co48Si48, with its lowest 48 atoms held, in a cell of 1.17 nm² by 27.5 Å, with a dipole correction. Its k-mesh is 2×2 shifted for structures and 3×3 for energies, which are extrapolated from a Gaussian smearing of 0.2 eV. Each energy had a search for lower electronic states. rev-vdW-DF2's also tested for a magnet, and the other methods have spin only where it found one. In a bond or a structure the slab's atoms are marked (s) and the layer's (l), and z is from the slab's highest atom under the layer alone. Atoms count as bonded within 1.22 times the sum of their covalent radii plus 0.1 Å, and hollows of different stacking aren't told apart. Wavenumbers are with the slab held still, so by the reduced mass the stretch of a bond to one of its atoms is too low, by up to about half where that atom is much the lighter. The layer is held still too, so the stretch of a heavy atom's bond to one of its light atoms can be several times too low. The layer's copies are spectators, and whatever the equation names is added to them. Every structure has that same count, which stay whole on the slab but are arranged anew, and its energy is taken against the layer alone, as its own search arranged it, which needn't be the lowest way. What is added can squeeze the spectators into the rest of a small cell, which can cost more than on a wide face at this coverage. Only a metal atom that is added, bare or in a complex, may bond to spectators, and not if one of its ligands is their like. Any other bond to one counts as another species, and so as another step. Whether such a layer would form, or last at a process's temperature, isn't tested here.", "the_layer_alone_in_rev-vdW-DF2": {"copies_by_their_bonds": {"P to 1 Co": 5}}, "known_errors": ["Against 9 binding energies of H, O and small molecules on Ru, Rh and Ir, derived from measurements, the mean absolute error was 0.33 eV (29% of the mean size) in rev-vdW-DF2, 0.49 (43%) in r²SCAN+rVV10, 0.33 (29%) in optB88-vdW and 0.29 (25%) in RPBE. In rev-vdW-DF2, all of them were too strong. RPBE's error is mostly that of NH₃ and two alkanes, which it binds too weakly or not at all. In rev-vdW-DF2, 7 differences between them of over 0.2 eV (0.61 on average) were 25% off, and 100% had the right sign. So rev-vdW-DF2 missed our pass mark (0.2 eV and 25%, with differences under 50% off and 85% right in sign). Trends between faces are barely tested. No measured case had a halogen, a precursor or a large ligand, or was on Mo or a compound.", "That check is of clean faces. Among spectators only two values were checked, water's binding among O on Ru and CO's barrier to burning among O on Rh (with 0.44 of a layer, against the measured 0.5), and the mean absolute error was 0.18 eV (20% of the mean size) in rev-vdW-DF2, 0.33 (37%) in r²SCAN+rVV10, 0.18 (21%) in optB88-vdW and 0.27 (30%) in RPBE. These are too few for a pass.", "A lower arrangement may exist. A fragment that is no step's reactant has seldom had such a start.", "Of 161 random states and tops on covered faces, a search twice as long from another seed found one lower by over 0.1 eV for 29 (18%), by 1.12 eV at most, and only a higher one for 25. It found one for 1 of the 2 that had none.", "In 14 random cases with no spin in the narrower cells, VASP's r²SCAN+rVV10 gave the saddles' heights over their two ends within 0.008 eV of this program's on average (1.0% of their mean size), and 0.04 eV at worst."], "search": "The learned potential PET-MAD relaxed 56 starts, and then 48 changes to the lowest. The starts brought the free molecule down onto the layer or into a hole in it, or took its poses from the clean face, so a lower form may lie behind a barrier. Some were set aside, as a spectator rose out of contact with the slab (18 starts); it broke up (1 start); it bonded to a spectator (1 start). Another learned potential relaxed the lowest again. DFT relaxed 6 of the proposed structures.", "reaction": "SiHCl3(g) → SiHCl3*", "its_energy_eV": {"covered": {"rev-vdW-DF2": -0.65, "r²SCAN+rVV10": -0.77, "optB88-vdW": -0.81, "RPBE": 0.38, "range": "1.19 eV, 182% of their mean size (0.16 eV without RPBE)", "signs": "differ, but only by RPBE's"}, "clean": {"r²SCAN+rVV10": -1.27, "optB88-vdW": -1.19, "RPBE": 0.01}}, "rise_from_the_clean_face_eV": {"r²SCAN+rVV10": 0.5, "optB88-vdW": 0.38, "RPBE": 0.37, "signs": "agree"}, "entrance": "PET-MAD pressed the molecule through the layer onto the slab and lifted it off in several ways, and DFT relaxed only the highest point of the lowest one or two, with the height of its centre held and springs that keep its bonds from stretching far, which can raise it. A point whose layer then moved by over 0.8 Å is passed over, so the easiest way in may be lower. It lay 6.3 Å from the slab, and at -0.15 eV against the free molecule in rev-vdW-DF2. So no clear barrier over the gas was seen, but the potential may hide one further in.", "in_rev-vdW-DF2": {"bonded": "Cl to 1 Co", "bonded_on_the_clean_face": "Si to 1 Co; Cl to 1 Co (×2)", "bonds_to_the_slab_Å": {"Cl5–Co(s)": [2.44]}, "own_bonds_Å": {"Cl1–Si2": 2.03, "Si2–H3": 1.47, "Si2–Cl4": 2.04, "Si2–Cl5": 2.1}, "bader_charge_e": 0.07, "bader_charges_e": {"Cl1": -0.71, "Si2": 2.78, "H3": -0.59, "Cl4": -0.71, "Cl5": -0.71}, "work_function_eV": {"the_layer_alone": 5.52, "with_it": 5.17}, "wavenumbers_cm-1": "21 44 46 61 73 103 161 180 242 439 528 583 743 783 2253", "to_the_nearest_spectators_Å": ["H3–F(l) 2.91", "Si2–F(l) 3.10", "Cl5–F(l) 3.19"], "structure_Å": "Cl1 0.00 0.00 5.28; Si2 -0.67 -1.53 4.12; H3 -2.12 -1.42 3.87; Cl4 -0.15 -3.31 4.96; Cl5 0.35 -1.38 2.28; Co(s) -0.28 -1.77 -0.04; F(l) -4.73 -1.62 2.59; F(l) -2.31 -3.74 2.68; F(l) 2.94 -3.21 2.65"}, "notes": ["SiHCl3* is bound differently on the clean face (Si to 1 Co; Cl to 1 Co (×2)), so the two faces' values are of unlike states."], "doubts": ["Some of these results are doubtful; see the notes after them."], "notes_on_the_results": {"doubts": ["In rev-vdW-DF2 1 of 6 starts of SiHCl3* didn't stay as they were. The lowest of those became SiHCl2* + Cl*, 1.11 eV above the given state, which may be short-lived.", "SiHCl3* on the clean face has a pose 0.54 eV lower in rev-vdW-DF2 that counts as broken, though its Si–H distance is only 1.91 Å, so its energy depends on where a bond is taken to end.", "In rev-vdW-DF2 4 of 5 starts of SiHCl3* on the clean face didn't stay as they were. The lowest of those became SiCl3* + H*, 0.54 eV below the given state, which may be short-lived.", "On PET-MAD 16 of 112 starts of SiHCl3* on the clean face broke up, so it may split as it lands. Its state is only the lowest that stayed whole."]}, "run_times": ["a search for a fragment's layers with the learned potential PET-MAD (132 atoms): 3,594 s on 16 vCPUs (AMD EPYC).", "anneals by molecular dynamics, and relaxations with a learned potential, and not DFT (116 atoms): 90 s on one shared H100.", "relaxations with a learned potential, and not DFT, 2 runs (116 to 121 atoms): 2 s each on one shared H100.", "rev-vdW-DF2 relaxation of a slab in our DFT code, 10 runs (116 to 121 atoms): 83 to 299 s each on 16 vCPUs (AMD EPYC, Intel Xeon).", "rev-vdW-DF2 single point on a slab in our DFT code, with a search for lower electronic states, 7 runs (116 to 121 atoms): 44 to 1,002 s each on 16 vCPUs (AMD EPYC, Intel Xeon).", "a search for a fragment's poses with the learned potential PET-MAD (101 atoms): 1,091 s on 16 vCPUs (AMD EPYC).", "a search for a fragment's poses among spectators with the learned potential PET-MAD (121 atoms): 1,308 s on 16 vCPUs (AMD EPYC).", "r²SCAN+rVV10 single point on a slab in our DFT code, with a search for lower electronic states, 4 runs (116 to 121 atoms): 174 to 554 s each on 16 vCPUs (AMD EPYC, Intel Xeon).", "optB88-vdW single point on a slab in our DFT code, with a search for lower electronic states, 4 runs (116 to 121 atoms): 72 to 100 s each on 16 vCPUs (AMD EPYC, Intel Xeon).", "RPBE single point on a slab in our DFT code, with a search for lower electronic states, 4 runs (116 to 121 atoms): 53 to 98 s each on 16 vCPUs (AMD EPYC, Intel Xeon).", "rev-vdW-DF2 force constants of an adsorbate by finite differences in our DFT code (121 atoms): 1,040 s on 16 vCPUs (Intel Xeon).", "rev-vdW-DF2 relaxation with a molecule's height held in our DFT code, with the learned potential PET-MAD choosing the steps, 2 runs (121 atoms): 197 to 358 s each on 16 vCPUs (AMD EPYC, Intel Xeon)."]}